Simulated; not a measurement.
{"title": "First ligand exchange, on hydroxylated α-Al₂O₃(0001), with 15.3 bridging OH per nm²: SiH₂(NHtBu)₂ binds at O–H and loses NHtBu as tBuNH₂", "sort": "first ligand exchange", "process": "Steps of this sort occur in a precursor's half-cycle of atomic layer deposition. These molecules and this surface are one of many combinations that were calculated for comparison, and need not be a working process.", "equation": "O–H* + SiH₂(NHtBu)₂ → O–SiH₂(NHtBu)* + tBuNH₂", "notation": "A star marks what is bound to the surface. NHtBu is tert-butylamido.", "surface": "hydroxylated α-Al₂O₃(0001), with 15.3 bridging OH per nm²", "molecules": ["SiH₂(NHtBu)₂, bis(tert-butylamino)silane (BTBAS)", "tBuNH₂, tert-butylamine"], "series": [{"series": "on several surfaces: SiH₂(NHtBu)₂ binds at X–H and loses NHtBu as tBuNH₂", "what_changes": "the surface", "here": "hydroxylated α-Al₂O₃(0001), with 15.3 bridging OH per nm²"}, {"series": "on hydroxylated α-Al₂O₃(0001), with 15.3 bridging OH per nm²: SiH₂L₂ binds at O–H and loses L as HL", "what_changes": "the ligand L", "here": "NHtBu"}, {"series": "on hydroxylated α-Al₂O₃(0001), with 15.3 bridging OH per nm²: SiH₂(NHtBu)₂ loses one NHtBu after another, the first as it arrives from the gas", "what_changes": "the number of ligands already lost", "here": 0}], "method": {"slab": "The slab was cut from the bulk crystal, with 4 Al–O₃–Al layers, of which the lowest is held. Each outer Al was replaced by three H. Its back is bare and relaxed. The cell has r²SCAN+rVV10's own lattice constants. For this record DFT relaxed all but the 35 held atoms of the slab's 154 (Al₄₉H₂₁O₈₄), in a periodic cell of 12.58 by 12.58 Å at 120° (1.37 nm²) that is 27.5 Å high.", "dft": "Plane-wave PAW DFT in our DFT code, with a cutoff of 540 eV (around which the plane waves fade out), the Γ point alone, Gaussian smearing of 0.01 eV and a dipole correction. Each gas is one molecule in a box, at the same cutoff. Structures were converged on r²SCAN+rVV10's own forces, to 0.03 eV/Å unless a doubt says otherwise, by our optimiser, in which a learned potential only chooses the next point. Each energy is then a single point with a search for lower electronic states, magnetic ones included. The values in HSE06-D3(BJ), rev-vdW-DF2, RPBE and ωB97M-V are such single points on r²SCAN+rVV10's structures, and not those methods' own minima or saddles. RPBE has no dispersion term, so can put a state that dispersion binds, as it does a large adsorbed molecule, far too high.", "search": "Paths were searched with the potential PET-MAD (PET-MAD-S 1.6, learned from r²SCAN without spin), with D3(BJ) added. From 18 choices of reacting atoms it relaxed 218 poses with the bonds half made, tried to climb from 32 of them to saddles, and drove the bonds from 20 other starts, and found 24 paths, repeats included. The choices were of these sorts: at an OH bonded to two Al, with that group's own hydrogen; at an OH bonded to two Al, with the proton of a neighbour, an OH bonded to two Al. A second learned potential made 188 further searches for saddles and relaxed 200 poses of the adsorbed gas. 4 of the lowest paths were then tried in DFT. The record gives one that runs downhill from the gas if there is one, and otherwise the lowest, preferring those without side reactions. Each saddle has a negative curvature in DFT, and was followed down on both sides. A lower path, or another reaction altogether, may exist. Any barrier between the gas and the path's start wasn't searched for in DFT.", "zero_point_terms": "They are harmonic, from the vibrations of 16 atoms at and around the reacting bonds, with all the others held. Each is for r²SCAN+rVV10's own states, and needn't suit a method whose value is between others. None is given for a value whose free molecule isn't wholly among those atoms.", "warnings": "The optimiser's points go through the program's interface for dynamics, which can warn of a trajectory's energy whenever the search jumps to an unrelated structure. A real change of electronic state at a given structure shows against its single point, and is then listed as a doubt."}, "known_errors": ["This sort of step missed our check against measurements. Against 4 measured apparent activation energies, of silanes with silica's OH and of water with Al–CH₃, with zero-point terms added, r²SCAN+rVV10 was off by 0.27 eV on average (31% of their mean size), and too low in 2. On the same structures the error was 0.26 eV (30%) in HSE06-D3(BJ), 0.28 eV (33%) in rev-vdW-DF2, 0.48 eV (56%) in RPBE. Of 5 differences over 0.3 eV between those cases, r²SCAN+rVV10 had the right sign in 3, and was off by 0.45 eV (55%) on average. One reference was measured in supercritical CO₂, and one is our slope through two measured rates. No barrier of a metal precursor, or on a nitride, was checked. As a rough test of energies, one molecule's ligand exchanges in r²SCAN+rVV10 released this share of a whole cycle's measured heat, which includes the film's condensation: 72% for Al₂O₃.", "In 97 random steps of this kind, searched with one potential, a second search with twice the tries found a path more than 0.1 eV lower, or one with no barrier, in 16, where barriers averaged 0.9 eV. Three slower ones hadn't ended, and neither search can find a mechanism that wasn't among its routes.", "On our structures, mostly of non-metals, VASP's single points repeated 133 of r²SCAN+rVV10's barriers to 0.008 eV on average (1% of their mean size), and 159 reaction energies to 0.012 eV (1%). A finer k-mesh moved such values by under 0.01 eV on average (under 1%), and by 0.17 eV at most.", "Energies are electronic ones, extrapolated to no smearing, with no zero-point, thermal or entropy terms and no spin–orbit coupling. They hold for this slab and coverage, and the slab's size wasn't varied for this case."], "doubts": ["Some of these results are doubtful; see the notes after them."], "reacting_bonds": {"site_and_mechanism": "at an OH bonded to two Al, with the proton of a neighbour, an OH bonded to two Al", "bonds_to_form": ["H144–N162", "Si155–O128"], "bonds_to_break": ["O124–H144"], "pairs_that_the_search_drew_together": ["H151–O124"], "bonds_free_to_break_or_stay": ["Si155–N162", "O128–H151"]}, "outcome": "One saddle was found on the path.", "values": [{"quantity": "barrier", "definition": "The energy of the saddle less that of the adsorbed complex. The path itself starts 0.57 eV above the latter, and no barrier between those two was calculated.", "eV": {"r²SCAN+rVV10": 1.01, "HSE06-D3(BJ)": 0.99, "rev-vdW-DF2": 0.91, "RPBE": 1.25, "ωB97M-V": 1.17}, "agreement": "The slab's 4 methods with dispersion span 0.26 eV, or 26% of r²SCAN+rVV10's value.", "zero_point_term_to_add_eV": {"r²SCAN+rVV10": -0.09}}, {"quantity": "saddle's energy from the gas", "definition": "The energy of the saddle less that of the reactants apart. It's negative where the saddle lies below the gas's level.", "eV": {"r²SCAN+rVV10": -0.08, "HSE06-D3(BJ)": -0.22, "rev-vdW-DF2": -0.05, "RPBE": 1.69, "ωB97M-V": 0.01}, "agreement": "The slab's 4 methods with dispersion lie on both sides of zero, and span 0.23 eV. RPBE, without dispersion, has the opposite sign to r²SCAN+rVV10."}, {"quantity": "reverse barrier", "definition": "The energy of the saddle less that of the path's end.", "eV": {"r²SCAN+rVV10": 1.25, "HSE06-D3(BJ)": 1.28, "rev-vdW-DF2": 1.16, "RPBE": 1.57, "ωB97M-V": 1.41}, "agreement": "The slab's 4 methods with dispersion span 0.25 eV, or 20% of r²SCAN+rVV10's value.", "zero_point_term_to_add_eV": {"r²SCAN+rVV10": -0.12}}, {"quantity": "largest rise", "definition": "Each method's own largest rise from one state to a later one, between the reactants and the products, among the states that it calculated. In r²SCAN+rVV10 it's from the adsorbed complex to the saddle.", "eV": {"r²SCAN+rVV10": 1.01, "HSE06-D3(BJ)": 0.99, "rev-vdW-DF2": 0.91, "RPBE": 1.69, "ωB97M-V": 1.17}, "agreement": "The slab's 4 methods with dispersion span 0.26 eV, or 26% of r²SCAN+rVV10's value.", "zero_point_term_to_add_eV": {"r²SCAN+rVV10": -0.09}}, {"quantity": "adsorption energy", "definition": "The energy of the adsorbed complex less that of the reactants apart. It's negative where the gas binds, before it reacts. Only places near the reacting sites were searched.", "eV": {"r²SCAN+rVV10": -1.09, "HSE06-D3(BJ)": -1.21, "rev-vdW-DF2": -0.96, "RPBE": 0.43, "ωB97M-V": -1.16}, "agreement": "The slab's 4 methods with dispersion agree on the sign, and span 0.25 eV, or 23% of r²SCAN+rVV10's value. RPBE, without dispersion, has the opposite sign to r²SCAN+rVV10."}, {"quantity": "reaction energy", "definition": "The energy of the products apart less that of the reactants apart. It's negative where the step releases energy. The surface after was relaxed from this path's end, and may not be in its lowest form.", "eV": {"r²SCAN+rVV10": -0.72, "HSE06-D3(BJ)": -0.82, "rev-vdW-DF2": -0.63, "RPBE": -0.01, "ωB97M-V": -0.74}, "agreement": "The slab's 4 methods with dispersion agree on the sign, and span 0.19 eV, or 26% of r²SCAN+rVV10's value."}, {"quantity": "reaction energy to the lowest product found", "definition": "The same equation's energy, to the lowest product of a separate search over sites and conformers, which a learned potential proposed and DFT relaxed. No path to that product was calculated. This case's series take this value. Its route or site, before it relaxed: at an OH bonded to two Al, with that group's own hydrogen. In it O114 is bonded to Si155, Al110 and Al100; Si155 is bonded to H157, H156, O114 and N177.", "eV": {"r²SCAN+rVV10": -1.05, "HSE06-D3(BJ)": -1.17, "rev-vdW-DF2": -0.98, "RPBE": -0.31, "ωB97M-V": -1.08}, "agreement": "The slab's 4 methods with dispersion agree on the sign, and span 0.19 eV, or 18% of r²SCAN+rVV10's value. RPBE, without dispersion, has the same sign as r²SCAN+rVV10."}, {"quantity": "reaction energy before anything leaves", "definition": "The energy of the path's end less that of the reactants apart.", "eV": {"r²SCAN+rVV10": -1.33, "HSE06-D3(BJ)": -1.5, "rev-vdW-DF2": -1.2, "RPBE": 0.12, "ωB97M-V": -1.4}, "agreement": "The slab's 4 methods with dispersion agree on the sign, and span 0.30 eV, or 23% of r²SCAN+rVV10's value. RPBE, without dispersion, has the opposite sign to r²SCAN+rVV10."}, {"quantity": "desorption energy of what leaves", "definition": "The energy of the products apart less that of the path's end. It includes the surface's relaxation afterwards, and no barrier to it was searched for.", "eV": {"r²SCAN+rVV10": 0.61, "HSE06-D3(BJ)": 0.67, "rev-vdW-DF2": 0.57, "RPBE": -0.13, "ωB97M-V": 0.66}, "agreement": "The slab's 4 methods with dispersion agree on the sign, and span 0.10 eV, or 16% of r²SCAN+rVV10's value. RPBE, without dispersion, has the opposite sign to r²SCAN+rVV10."}], "rate_constants": {"about": "log₁₀ of rates in s⁻¹ over one saddle at one site, by harmonic transition-state theory. Each takes its method's energies, and r²SCAN+rVV10's quantum vibrations of the atoms that the zero-point terms cover, with those under 50 cm⁻¹ raised to that. The spread is that of the methods with dispersion. It isn't the whole error, since tunnelling, other paths, anharmonic motion and the other atoms' entropy are left out. None is given where a barrier is too low for the theory, or from a molecule that the method binds by under 3kT. They haven't been checked against measurements, and aren't rates of growth or etching.", "tables": [{"of": "From the adsorbed complex over the saddle. The molecule can desorb instead, so this doesn't rank gases by how readily they react.", "rates": [{"celsius": 100, "log10_per_second": {"r²SCAN+rVV10": -0.1, "HSE06-D3(BJ)": 0.2, "rev-vdW-DF2": 1.3, "RPBE": null, "ωB97M-V": -2.1}, "spread_in_decades": 3.4}, {"celsius": 200, "log10_per_second": {"r²SCAN+rVV10": 2.5, "HSE06-D3(BJ)": 2.8, "rev-vdW-DF2": 3.6, "RPBE": null, "ωB97M-V": 0.9}, "spread_in_decades": 2.7}, {"celsius": 300, "log10_per_second": {"r²SCAN+rVV10": 4.2, "HSE06-D3(BJ)": 4.4, "rev-vdW-DF2": 5.1, "RPBE": null, "ωB97M-V": 2.9}, "spread_in_decades": 2.2}, {"celsius": 400, "log10_per_second": {"r²SCAN+rVV10": 5.4, "HSE06-D3(BJ)": 5.5, "rev-vdW-DF2": 6.1, "RPBE": null, "ωB97M-V": 4.2}, "spread_in_decades": 1.9}]}, {"of": "Backwards from the path's end over the saddle. The molecule can desorb instead, so this doesn't rank gases by how readily they react.", "rates": [{"celsius": 100, "log10_per_second": {"r²SCAN+rVV10": -2.9, "HSE06-D3(BJ)": -3.3, "rev-vdW-DF2": -1.6, "RPBE": null, "ωB97M-V": -5.1}, "spread_in_decades": 3.5}, {"celsius": 200, "log10_per_second": {"r²SCAN+rVV10": 0.3, "HSE06-D3(BJ)": 0.0, "rev-vdW-DF2": 1.3, "RPBE": null, "ωB97M-V": -1.4}, "spread_in_decades": 2.7}, {"celsius": 300, "log10_per_second": {"r²SCAN+rVV10": 2.4, "HSE06-D3(BJ)": 2.1, "rev-vdW-DF2": 3.2, "RPBE": null, "ωB97M-V": 1.0}, "spread_in_decades": 2.2}, {"celsius": 400, "log10_per_second": {"r²SCAN+rVV10": 3.8, "HSE06-D3(BJ)": 3.6, "rev-vdW-DF2": 4.5, "RPBE": null, "ωB97M-V": 2.6}, "spread_in_decades": 1.9}]}]}, "notes": ["Where two minima follow each other on the path, the saddle between them wasn't located. They can differ in conformation or in bonding."], "states": {"about": "All of these are r²SCAN+rVV10's, unless a key names another method. An atom's number is its place in the cell, and a bonded neighbour is any atom within about 1.3 times the sum of the covalent radii, which at a saddle can be a mere contact. Energies count from the surface before the step, with any arriving gas far away. An imaginary wavenumber is from DFT's curvature along a direction that the optimiser's model gave, so its size is a lower limit. Stiff vibrations are the harmonic ones above 1300 cm⁻¹, of the atoms around the reacting bonds alone. A slab's gap and edges are those of the whole thin slab at its k-points, surface states and underside included, so they aren't the material's own. Where a molecule has no bound empty level, its LUMO is a state of its box. The dipole is the whole cell's, and is positive where its positive end is on top.", "in_order": [{"state": "the surface before the step", "is": "a minimum", "lengths_Å": {"O124–H144": 0.96, "H151–O124": 2.08, "O128–H151": 0.97}, "stiff_vibrations_per_cm": [3613, 3894], "bonded_neighbours_Å": {"O124": "H144 0.96, Al110 1.82, Al103 1.93", "O128": "H151 0.97, Al109 1.82, Al100 1.93", "H144": "O124 0.96", "H151": "O128 0.97"}, "bader_charges_e": {"O124": -1.44, "O128": -1.5, "H144": 0.57, "H151": 0.62}, "gap_eV": {"r²SCAN+rVV10": 5.0, "HSE06-D3(BJ)": 5.69}, "band_edges_from_the_vacuum_eV": {"r²SCAN+rVV10": {"highest_filled": -5.57, "lowest_empty": -0.57}, "HSE06-D3(BJ)": {"highest_filled": -6.32, "lowest_empty": -0.63}}, "dipole_e_Å": 0.84}, {"state": "the arriving gas", "is": "a molecule of SiC₈H₂₂N₂", "lengths_Å": {"Si155–N162": 1.71}, "stiff_vibrations_per_cm": [1347, 1386, 2182, 2209, 3548, 3567], "bonded_neighbours_Å": {"Si155": "H156 1.48, H157 1.49, N162 1.71, N177 1.72", "N162": "H172 1.01, C159 1.47, Si155 1.71"}, "bader_charges_e": {"Si155": 3.03, "N162": -1.55}, "homo_lumo_gap_eV": {"r²SCAN+rVV10": 5.14, "HSE06-D3(BJ)": 5.53}}, {"state": "the adsorbed complex", "is": "a minimum off the path, the lowest that was found with the gas whole, which may lie at another site", "energy_eV": -1.09, "lengths_Å": {"Si155–N162": 1.75, "N162–H141": 2.03, "H187–O123": 2.03}, "stiff_vibrations_per_cm": [1354, 1384, 2160, 2202, 3439, 3486, 3598, 3898], "bonded_neighbours_Å": {"O123": "H143 0.96, Al109 1.82, Al102 1.91", "H141": "O121 0.97", "Si155": "H156 1.49, H157 1.49, N177 1.71, N162 1.75", "N162": "H172 1.02, C159 1.48, Si155 1.75", "H187": "N177 1.02"}, "bader_charges_e": {"O123": -1.48, "H141": 0.6, "Si155": 3.03, "N162": -1.51, "H187": 0.45, "sum over the atoms from the gas": 0.03}, "gap_eV": {"r²SCAN+rVV10": 4.63, "HSE06-D3(BJ)": 5.19}, "dipole_e_Å": 0.74}, {"state": "the path's start", "is": "a minimum", "energy_eV": -0.52, "lengths_Å": {"H144–N162": 2.29, "Si155–O128": 1.88, "O124–H144": 0.96, "H151–O124": 2.16, "Si155–N162": 1.77, "O128–H151": 0.99}}, {"state": "the saddle", "is": "a saddle", "energy_eV": -0.08, "lengths_Å": {"H144–N162": 1.98, "Si155–O128": 1.8, "O124–H144": 0.99, "H151–O124": 1.22, "Si155–N162": 1.8, "O128–H151": 1.29}, "angles_deg": {"O124–H144–N162": 143, "Si155–N162–H144": 98, "N162–Si155–O128": 110, "H151–O128–Si155": 101}, "imaginary_wavenumber_per_cm": 973, "bonded_neighbours_Å": {"O124": "H144 0.99, H151 1.22, Al110 1.88, Al103 2.14", "O128": "Si155 1.80, Al109 1.92, Al100 2.13", "H144": "O124 0.99", "H151": "O124 1.22", "Si155": "H157 1.54, H156 1.56, N177 1.78, N162 1.80, O128 1.80", "N162": "H172 1.02, C159 1.48, Si155 1.80"}, "bader_charges_e": {"O124": -1.41, "O128": -1.61, "H144": 0.61, "H151": 0.63, "Si155": 3.11, "N162": -1.46}, "gap_eV": {"r²SCAN+rVV10": 4.56, "HSE06-D3(BJ)": 5.11}, "dipole_e_Å": 0.63}, {"state": "intermediate 1", "is": "a minimum", "energy_eV": -0.97, "lengths_Å": {"H144–N162": 1.05, "Si155–O128": 1.67, "O124–H144": 1.74, "H151–O124": 0.97, "Si155–N162": 2.07, "O128–H151": 2.26}}, {"state": "the path's end", "is": "a minimum", "energy_eV": -1.33, "lengths_Å": {"H144–N162": 1.02, "Si155–O128": 1.63, "O124–H144": 2.1, "H151–O124": 0.97, "Si155–N162": 3.73, "O128–H151": 2.3}, "stiff_vibrations_per_cm": [1348, 1661, 2140, 2255, 3397, 3499, 3512, 3637], "bonded_neighbours_Å": {"O124": "H151 0.97, Al110 1.82, Al103 1.92", "O128": "Si155 1.63, Al109 1.84, Al100 2.02", "H144": "N162 1.02", "H151": "O124 0.97", "Si155": "H157 1.48, H156 1.49, O128 1.63, N177 1.74", "N162": "H172 1.02, H144 1.02, C159 1.47"}, "bader_charges_e": {"O124": -1.49, "O128": -1.7, "H144": 0.4, "H151": 0.62, "Si155": 3.06, "N162": -1.08}, "gap_eV": {"r²SCAN+rVV10": 4.42, "HSE06-D3(BJ)": 5.08}, "dipole_e_Å": 0.72}, {"state": "the surface after the step", "is": "a minimum", "lengths_Å": {"Si155–O128": 1.62, "H151–O124": 0.97, "O128–H151": 2.31}, "stiff_vibrations_per_cm": [1353, 2118, 2235, 3505, 3664], "bonded_neighbours_Å": {"O124": "H151 0.97, Al110 1.81, Al103 1.91", "O128": "Si155 1.62, Al109 1.85, Al100 2.03", "H151": "O124 0.97", "Si155": "H157 1.48, H156 1.50, O128 1.62, N177 1.74"}, "bader_charges_e": {"O124": -1.49, "O128": -1.7, "H151": 0.61, "Si155": 3.06}, "gap_eV": {"r²SCAN+rVV10": 4.94, "HSE06-D3(BJ)": 5.59}, "band_edges_from_the_vacuum_eV": {"r²SCAN+rVV10": {"highest_filled": -5.49, "lowest_empty": -0.55}, "HSE06-D3(BJ)": {"highest_filled": -6.25, "lowest_empty": -0.65}}, "dipole_e_Å": 0.9}, {"state": "the leaving gas", "is": "a molecule of C₄H₁₁N", "lengths_Å": {"H144–N162": 1.02}, "stiff_vibrations_per_cm": [1645, 3462, 3539], "bonded_neighbours_Å": {"H144": "N162 1.02", "N162": "H144 1.02, H172 1.02, C159 1.47"}, "bader_charges_e": {"H144": 0.33, "N162": -1.03}, "homo_lumo_gap_eV": {"r²SCAN+rVV10": 5.49, "HSE06-D3(BJ)": 5.94}}]}, "structures": {"about": "Positions in Å of the reacting groups and the atoms that hold them, with the vacuum along +z. The slab is periodic in its plane, so two bonded atoms may be printed a cell apart. The minima and saddles are r²SCAN+rVV10's.", "the path's start": "Al100 1.74 5.20 11.32; Al103 5.39 8.29 11.41; Al109 3.60 3.08 11.70; Al110 2.69 7.79 11.73; O124 4.22 7.33 12.55; O128 3.33 4.63 12.81; H144 4.33 7.24 13.50; H151 4.13 5.17 12.62; Si155 3.31 4.54 14.69; H156 1.82 4.92 14.63; H157 4.79 4.17 14.63; C158 3.96 8.22 16.54; C159 3.04 7.03 16.30; C160 1.74 7.55 15.68; C161 2.72 6.34 17.63; N162 3.76 6.09 15.40; H163 3.50 8.94 17.23; H164 4.91 7.90 16.98; H165 4.16 8.74 15.60; H166 1.02 6.75 15.50; H167 1.28 8.27 16.36; H168 1.94 8.07 14.74; H169 2.21 7.02 18.32; H170 3.63 5.99 18.11; H171 2.07 5.48 17.47; H172 4.74 6.08 15.66; C173 2.81 0.62 16.00; C174 3.50 1.98 16.22; C175 4.98 1.80 15.91; C176 3.34 2.40 17.68; N177 2.84 2.97 15.34; H178 1.73 0.72 16.10; H179 3.05 0.25 15.00; H180 3.16 -0.12 16.72; H181 5.14 1.49 14.87; H182 5.55 2.72 16.09; H183 5.39 1.02 16.56; H184 2.28 2.51 17.94; H185 3.83 3.36 17.85; H186 3.78 1.67 18.36; H187 1.84 2.94 15.53", "the saddle": "Al100 1.74 5.19 11.35; Al103 5.42 8.27 11.35; Al109 3.60 3.17 11.72; Al110 2.64 7.79 11.69; O124 4.14 7.08 12.58; O128 3.29 4.76 12.75; H144 4.18 7.19 13.56; H151 3.89 5.89 12.56; Si155 3.29 4.67 14.55; H156 1.78 5.05 14.60; H157 4.78 4.32 14.56; C158 3.91 8.37 16.44; C159 3.02 7.15 16.20; C160 1.68 7.64 15.64; C161 2.77 6.43 17.53; N162 3.74 6.26 15.26; H163 3.46 9.05 17.17; H164 4.89 8.07 16.82; H165 4.05 8.92 15.50; H166 0.98 6.83 15.50; H167 1.24 8.34 16.35; H168 1.83 8.17 14.70; H169 2.26 7.07 18.25; H170 3.72 6.11 17.97; H171 2.16 5.54 17.36; H172 4.71 6.21 15.56; C173 2.79 0.80 16.04; C174 3.51 2.15 16.18; C175 4.98 1.93 15.84; C176 3.40 2.65 17.62; N177 2.85 3.11 15.27; H178 1.71 0.92 16.18; H179 2.99 0.37 15.06; H180 3.15 0.09 16.79; H181 5.11 1.53 14.83; H182 5.57 2.84 15.94; H183 5.39 1.19 16.54; H184 2.35 2.80 17.90; H185 3.91 3.60 17.73; H186 3.83 1.94 18.33; H187 1.85 3.10 15.48", "the path's end": "Al100 1.77 5.18 11.41; Al103 5.39 8.30 11.40; Al109 3.57 3.11 11.71; Al110 2.71 7.78 11.71; O124 4.23 7.36 12.61; O128 3.15 4.57 12.74; H144 4.17 7.89 14.64; H151 4.51 6.43 12.63; Si155 3.26 4.57 14.37; H156 2.27 5.58 14.87; H157 4.60 4.93 14.85; C158 3.90 10.37 15.79; C159 3.53 8.96 16.30; C160 2.06 8.69 16.00; C161 3.79 8.88 17.80; N162 4.32 7.91 15.65; H163 3.30 11.14 16.28; H164 4.95 10.58 15.98; H165 3.73 10.43 14.71; H166 1.78 7.70 16.38; H167 1.42 9.44 16.47; H168 1.89 8.71 14.92; H169 3.21 9.63 18.34; H170 4.85 9.06 18.02; H171 3.53 7.89 18.17; H172 5.31 8.06 15.80; C173 2.82 1.12 16.56; C174 3.54 2.42 16.26; C175 5.00 2.10 15.91; C176 3.48 3.35 17.48; N177 2.88 3.03 15.09; H178 1.76 1.30 16.79; H179 2.88 0.44 15.70; H180 3.26 0.62 17.43; H181 5.05 1.40 15.08; H182 5.56 3.01 15.65; H183 5.50 1.65 16.77; H184 2.44 3.58 17.73; H185 4.00 4.30 17.27; H186 3.95 2.89 18.35; H187 1.88 2.86 15.12"}, "notes_on_the_results": {"doubts": ["The path's start lies 0.57 eV above the adsorbed complex. No path up to it was converged, so a higher saddle may lie there. Or a much easier way may start from that complex."]}, "run_times": ["search for the step's paths with the learned potential PET-MAD and D3(BJ) (187 atoms): 6,072 s on 16 vCPUs (AMD EPYC).", "first guesses at the step's saddles with the learned potential PET-MAD and D3(BJ) (187 atoms): 589 s on 16 vCPUs (Intel Xeon).", "searches for saddles and their ends with a learned potential, and not DFT, 3 runs (187 atoms): 49 to 343 s each on one shared H100.", "turning groups about their bonds, with no energies: 3 s on 4 vCPUs (AMD EPYC).", "relaxations with a learned potential, and not DFT, 2 runs (171 to 187 atoms): 49 to 57 s each on one shared H100.", "checks of the proposed structures with the learned potential PET-MAD and D3(BJ), 2 runs (187 atoms): 107 to 622 s each on 8 vCPUs (Intel Xeon).", "r²SCAN+rVV10 relaxation in our DFT code, with the learned potential PET-MAD choosing the steps, 11 runs (154 to 187 atoms): 34 to 172 s each on 16 vCPUs (AMD EPYC, Intel Xeon).", "r²SCAN+rVV10 single point in our DFT code, with a search for lower electronic states, 15 runs (154 to 187 atoms): 51 to 116 s each on 16 vCPUs (AMD EPYC, Intel Xeon).", "r²SCAN+rVV10 relaxation of a molecule in our DFT code, with the learned potential PET-MAD choosing the steps (33 atoms): 33 s on 16 vCPUs (AMD EPYC).", "r²SCAN+rVV10 single point of a molecule in our DFT code, with a search for lower electronic states (33 atoms): 30 s on 16 vCPUs (AMD EPYC).", "r²SCAN+rVV10 search for saddles and their ends in our DFT code, with the learned potential PET-MAD choosing the steps, 2 runs (187 atoms): 410 to 1,333 s each on 16 vCPUs (AMD EPYC, Intel Xeon).", "search for the lowest product with the learned potential PET-MAD and D3(BJ) (187 atoms): 687 s on 16 vCPUs (Intel Xeon).", "r²SCAN+rVV10 relaxation of a molecule in our DFT code, with the learned potential PET-MAD choosing the steps, 2 runs (16 atoms): 31 to 37 s each on 8 vCPUs (AMD EPYC).", "r²SCAN+rVV10 single point of a molecule in our DFT code, with a search for lower electronic states, 2 runs (16 atoms): 36 to 42 s each on 8 vCPUs (AMD EPYC).", "rev-vdW-DF2 single point in our DFT code, with a search for lower electronic states, 2 runs (154 to 171 atoms): 34 to 60 s each on 16 vCPUs (AMD EPYC).", "RPBE single point in our DFT code, with a search for lower electronic states, 2 runs (154 to 171 atoms): 23 to 43 s each on 16 vCPUs (AMD EPYC).", "HSE06-D3(BJ) single point in our DFT code, with a search for lower electronic states, 2 runs (154 to 171 atoms): 17 to 19 s each on one H200.", "ωB97M-V single point in our DFT code, with a search for lower electronic states, 2 runs (154 to 171 atoms): 24 to 31 s each on one H200.", "rev-vdW-DF2 single point of a molecule in our DFT code, with a search for lower electronic states (33 atoms): 26 s on 16 vCPUs (AMD EPYC).", "RPBE single point of a molecule in our DFT code, with a search for lower electronic states (33 atoms): 15 s on 16 vCPUs (AMD EPYC).", "HSE06-D3(BJ) single point of a molecule in our DFT code, with a search for lower electronic states (33 atoms): 10 s on one H200.", "ωB97M-V single point of a molecule in our DFT code, with a search for lower electronic states (33 atoms): 19 s on one H200.", "rev-vdW-DF2 single point of a molecule in our DFT code, with a search for lower electronic states (16 atoms): 23 s on 8 vCPUs (AMD EPYC).", "RPBE single point of a molecule in our DFT code, with a search for lower electronic states (16 atoms): 13 s on 8 vCPUs (AMD EPYC).", "HSE06-D3(BJ) single point of a molecule in our DFT code, with a search for lower electronic states (16 atoms): 32 s on 8 vCPUs (AMD EPYC).", "ωB97M-V single point of a molecule in our DFT code, with a search for lower electronic states (16 atoms): 76 s on 8 vCPUs (AMD EPYC).", "rev-vdW-DF2 single points on 4 structures in our DFT code, with a search for lower electronic states (187 atoms): 250 s on 16 vCPUs (AMD EPYC).", "RPBE single points on 4 structures in our DFT code, with a search for lower electronic states (187 atoms): 183 s on 16 vCPUs (Intel Xeon).", "HSE06-D3(BJ) single points on 4 structures in our DFT code, with a search for lower electronic states (187 atoms): 54 s on one H200.", "ωB97M-V single points on 4 structures in our DFT code, with a search for lower electronic states (187 atoms): 111 s on one H200.", "r²SCAN+rVV10 force constants by finite differences in our DFT code, 6 runs (33 to 187 atoms): 310 to 1,344 s each on 16 vCPUs (AMD EPYC, Intel Xeon).", "r²SCAN+rVV10 force constants by finite differences in our DFT code (16 atoms): 94 s on 8 vCPUs (AMD EPYC)."]}